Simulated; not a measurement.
{"formula": "C28H40N4O4", "space_group": "P-1", "property": "orbital make-up of the electronic states", "method": {"name": "r²SCAN+rVV10, with Löwdin's projections of the states", "program": "our DFT code", "known_error": "In our tests on 61 crystals, our DFT code and VASP agreed within 0.05 eV on a centre and 1 point on a share nine times in ten, but another choice of orbitals often changes a share by 10 to 60% of itself, and typically moves a centre by 0.1 eV, or by 0.3 for an early metal's d and 0.7 for a metal's p."}, "notes": ["Our DFT code projects the states on free atoms' orbitals, made orthogonal by Löwdin's method, and our own script averages over energy, so counts and shares are approximate.", "A shell's centre is the mean energy of the middle 80% of its filled states, over all its element's atoms, and its marks are the means around their 10% and 90% points. Its count includes its share of the bonds, so a formally empty shell has one too.", "What a shell has below the lowest energy that is counted, as in the 2s bands of N, O and F, is left out, so its count can be short.", "Energies are from the valence-band top, and states are counted down to −12 eV. A shell may have gaps between its marks, so its centre is a mean and needn't be a level. Weight in a distant band can pull a mark far out, and the centre too.", "The shares of the highest filled and the lowest empty state are means over any states that are degenerate with them. Those within 0.3 eV can differ, since a flatter band nearby can outweigh that state.", "The rest of the states lies in shells that aren't named, such as most elements' outer s, or in no orbital, as between the atoms.", "The remaining notes are on the crystal's structure and ground state.", "In a crystal of molecules, the gap in r²SCAN+rVV10 was typically 35 to 45% narrower than by G₀W₀ in our tests."], "caution": "The crystal's structure or ground state is in some doubt; see the notes after the results.", "structure": {"cell": {"a": 6.033, "b": 8.045, "c": 13.99, "alpha": 100.59, "beta": 96.59, "gamma": 103.2}, "sites": [["C", "2i", 0.0127, 0.4275, 0.317], ["C", "2i", 0.0853, 0.3768, 0.2286], ["C", "2i", 0.0944, 0.1004, 0.6704], ["C", "2i", 0.1338, 0.4099, 0.4047], ["C", "2i", 0.1871, 0.0899, 0.7747], ["C", "2i", 0.2625, 0.0665, 0.6001], ["C", "2i", 0.2763, 0.306, 0.2251], ["C", "2i", 0.2575, 0.7011, 0.0409], ["C", "2i", 0.325, 0.3394, 0.4019], ["C", "2i", 0.3505, 0.2454, 0.1281], ["C", "2i", 0.3953, 0.2882, 0.3127], ["C", "2i", 0.4067, 0.8157, 0.2576], ["C", "2i", 0.4246, 0.2157, 0.8125], ["C", "2i", 0.499, 0.1939, 0.6381], ["H", "2i", -0.0065, 0.3893, 0.1602], ["H", "2i", 0.0735, 0.9937, 0.3547], ["H", "2i", 0.066, 0.2302, 0.6702], ["H", "2i", 0.1372, 0.5203, 0.6801], ["H", "2i", 0.0674, 0.1166, 0.8253], ["H", "2i", 0.1271, 0.7466, 0.0781], ["H", "2i", 0.1961, 0.0791, 0.5265], ["H", "2i", 0.203, 0.957, 0.7749], ["H", "2i", 0.2335, 0.718, 0.9655], ["H", "2i", 0.2467, 0.5646, 0.043], ["H", "2i", 0.2773, 0.9313, 0.5933], ["H", "2i", 0.2407, 0.7197, 0.2321], ["H", "2i", 0.417, 0.3279, 0.4706], ["H", "2i", 0.395, 0.2191, 0.9617], ["H", "2i", 0.3775, 0.8308, 0.4109], ["H", "2i", 0.3776, 0.9452, 0.2572], ["H", "2i", 0.4129, 0.3519, 0.8225], ["H", "2i", 0.4836, 0.3273, 0.6385], ["H", "2i", 0.4933, 0.9408, 0.0944], ["H", "2i", 0.5436, 0.234, 0.3094], ["O", "2i", 0.2618, 0.2885, 0.0533], ["O", "2i", 0.4979, 0.1569, 0.129], ["N", "2i", 0.0777, 0.4593, 0.4989], ["N", "2i", 0.4913, 0.8094, 0.0878]], "relaxed_in": "r²SCAN+rVV10", "starting_structure": "a measured one from the Crystallography Open Database"}, "values": {"filled_shells": {"C 2p": {"electrons_per_atom": 2.8, "centre_eV": -4.64, "lower_mark_eV": -8.9, "upper_mark_eV": -1.6}, "H 1s": {"electrons_per_atom": 0.7, "centre_eV": -5.06, "lower_mark_eV": -9.5, "upper_mark_eV": -2.3}, "O 2p": {"electrons_per_atom": 4.7, "centre_eV": -2.49, "lower_mark_eV": -6.4, "upper_mark_eV": -0.3}, "N 2p": {"electrons_per_atom": 3.3, "centre_eV": -5.49, "lower_mark_eV": -9.3, "upper_mark_eV": -0.6}}, "shares_within_0.3_eV_of_the_valence_band_top_percent": {"N 2p": 37, "O 2p": 34, "C 2p": 17, "H 1s": 1, "the rest": 11}, "shares_within_0.3_eV_of_the_conduction_band_bottom_percent": {"C 2p": 48, "N 2p": 44, "O 2p": 5, "the rest": 2}, "shares_of_the_highest_filled_state_percent": {"N 2p": 66, "C 2p": 12, "H 1s": 1, "O 2p": 1, "the rest": 19}, "shares_of_the_lowest_empty_state_percent": {"C 2p": 49, "N 2p": 43, "O 2p": 5, "the rest": 3}}, "ground_state": {"method": "r²SCAN+rVV10", "program": "our DFT code", "energy_above_hull_meV_per_atom": 132, "magnetic_order": "none"}, "notes_on_the_results": {"notes": ["The remaining notes are on the crystal's structure and ground state.", "Its volume ends 8% smaller and its cell's a ends 6% shorter than in the measured structure from which it began. The calculation leaves out thermal and zero-point expansion."]}, "run_times": {"this_property": ["Our DFT code, r²SCAN+rVV10 single point with density of states (76 atoms, 60 k-points, 320-point k-mesh for the density of states): 3.7 min on 16 vCPUs (Intel Xeon)."]}}